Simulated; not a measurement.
{"formula": "ZrTi4Se8", "space_group": "R-3m", "property": "plasma frequency and Fermi velocity", "method": {"name": "r²SCAN", "program": "The DFT code and BoltzTraP2 26.3.1", "known_error": "In our tests on 28 metals, its plasma frequencies missed the measured ones by 13% in the median and were mostly too high, most of all in the magnets Fe and FeSn, at 1.7 and 2.6 times the measured."}, "notes": ["BoltzTraP2 interpolated the bands from 231 irreducible k-points. The sums over the Fermi surface are at 300 K, without spin–orbit coupling. The plasma frequency is Drude's, unscreened. All electrons are taken to have one mean free path λ, which isn't calculated. Correlations that make electrons heavier are left out.", "These are the figures of the magnetic order that is given, and can change much with that order.", "The remaining notes are on the crystal's structure and ground state.", "Without a U, r²SCAN can turn an insulating sulfide or selenide with moments into a metal, as r²SCAN did GaV₄S₈ in our tests, though most such metals had no gap in HSE06 either."], "caution": "The crystal's structure or ground state is in some doubt; see the notes after the results.", "structure": {"cell": {"a": 7.283, "c": 18.577}, "sites": [["Zr", "3a", 0, 0, 0], ["Ti", "3b", 0, 0, 0.5], ["Ti", "9d", 0.5, 0, 0.5], ["Se", "6c", 0, 0, 0.2452], ["Se", "18h", 0.1626, 0.8374, 0.5826]], "relaxed_in": "r²SCAN", "starting_structure": "a calculated one from the Alexandria database"}, "values": {"plasma_frequency_eV": 2.3, "rms_fermi_velocity_1e5_m_per_s": 3.06, "resistivity_times_mean_free_path_1e-16_ohm_m2": 32.5, "lowest_plasma_frequency_eV": 1.64, "highest_plasma_frequency_eV": 2.57, "resistivity_times_mean_free_path_along_best_axis_1e-16_ohm_m2": 26.5, "resistivity_times_mean_free_path_along_worst_axis_1e-16_ohm_m2": 59.4, "spin_polarisation_of_current_percent": -38}, "ground_state": {"method": "r²SCAN", "program": "dft", "energy_above_hull_meV_per_atom": 33, "magnetic_order": "ferrimagnetic", "kind_of_order_is_decided_in_this_method": false}, "notes_on_the_results": {"notes": ["The plasma frequency is 2.57 eV in the ab plane and 1.64 along c, with a root mean square of 2.30.", "The resistivity times λ is 26.5 × 10⁻¹⁶ Ω m² in the ab plane and 59.4 along c, with a harmonic mean of 32.5.", "The mean plasma frequency is 1.29 eV for the majority spin and 1.91 eV for the minority spin, which add in squares. In these sums the two spins have 0.29 and 0.19 states per eV and atom, with root-mean-square velocities of 2.20 and 4.04 × 10⁵ m/s. With one relaxation time, the current's spin polarisation is 38%, in favour of the minority spin.", "The remaining notes are on the crystal's structure and ground state.", "The magnetic order is undecided, since the lowest states are too close to rank with confidence. DFT often gives a metal weak moments that the real one lacks, so this one's may not be real."]}, "run_times": {"this_property": ["r²SCAN single point with band energies, 5 runs (13 atoms, 400 k-points, spin-polarised): from 28 s (bands at 40 k-points) to 66 s (bands at 320 k-points) on 16 vCPUs (AMD EPYC), summing to 4.1 min.", "BoltzTraP2, band interpolation and Boltzmann transport, 3 runs (13 atoms, 11 bands): from 4 s (40 irreducible k-points) to 4 s (231 irreducible k-points) on 4 vCPUs (AMD EPYC), summing to 12 s.", "Together these used 67 vCPU-minutes."]}}